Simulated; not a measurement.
{"formula": "BaBPO5", "space_group": "P3_221", "property": "Seebeck coefficient against doping and temperature", "of": {"carriers": "holes"}, "method": {"name": "Boltzmann equation at a constant relaxation time, on r²SCAN's bands with spin–orbit coupling", "program": "The DFT code and BoltzTraP2 26.3.1"}, "notes": ["BoltzTraP2 interpolated the bands from 69 k-points that symmetry leaves distinct, and misses further points near the edges by about 1 meV.", "Each mass is that of one parabolic band with as many holes and the same conductivity or Seebeck coefficient.", "The values without an axis are for grains of all orientations side by side.", "While one sign of carrier conducts, the coefficient depends on how the relaxation time changes with energy, and not on its length. The second set of values has scattering in proportion to the density of states, which in doped crystals missed measurements by more, nearly always falling short, and sometimes had the wrong sign.", "The highest power factor is sought among the dopings of 10¹⁷ to 10²¹ per cm³ that give the coefficient the carriers' own sign, and leave the Fermi level within 0.5 eV of the gap.", "Doping only moves the Fermi level in the static crystal's bands, which is crude at 10²¹ per cm³. Phonon drag and polarons are left out, and whether the crystal can be so doped or so heated isn't calculated.", "The remaining notes are on the crystal's structure and ground state.", "The gap in r²SCAN is typically 20 to 30% too narrow, by our tests."], "caution": "Some of these results are doubtful; see the notes after them.", "values": {"net_doping_per_cm3": [1e+18, 1e+19, 1e+20, 1e+21], "seebeck_coefficient_microvolt_per_K": {"300 K": [616, 418, 231, 81], "600 K": [700, 501, 304, 110], "900 K": [730, 532, 333, 132]}, "seebeck_coefficient_with_scattering_by_density_of_states_microvolt_per_K": {"300 K": [534, 337, 153, 56], "600 K": [642, 445, 251, 84], "900 K": [692, 494, 297, 106]}, "seebeck_coefficient_by_axis_microvolt_per_K": {"a": {"300 K": [572, 374, 182, 8], "600 K": [645, 446, 249, 60], "900 K": [698, 500, 302, 120]}, "c": {"300 K": [631, 434, 247, 91], "600 K": [711, 513, 315, 117], "900 K": [735, 537, 338, 134]}}, "conductivity_over_relaxation_time_1e18_per_ohm_m_s": {"300 K": [0.013, 0.13, 1.2, 9.5], "600 K": [0.0095, 0.095, 0.92, 7.5], "900 K": [0.007, 0.07, 0.68, 5.6]}, "conductivity_over_relaxation_time_by_axis_1e18_per_ohm_m_s": {"a": {"300 K": [0.0053, 0.052, 0.46, 1.7], "600 K": [0.0025, 0.025, 0.23, 1.2], "900 K": [0.0015, 0.015, 0.14, 0.94]}, "c": {"300 K": [0.029, 0.29, 2.8, 25], "600 K": [0.024, 0.23, 2.3, 20], "900 K": [0.018, 0.18, 1.8, 15]}}, "fermi_level_below_the_valence_band_top_eV": {"300 K": [-0.12, -0.06, 0.01, 0.11], "600 K": [-0.3, -0.18, -0.06, 0.09], "900 K": [-0.51, -0.33, -0.15, 0.05]}, "conductivity_mass_in_electron_masses": {"300 K": [2.2, 2.2, 2.3, 3.0], "600 K": [3.0, 3.0, 3.0, 3.8], "900 K": [4.0, 4.0, 4.1, 5.0]}, "seebeck_mass_in_electron_masses": {"300 K": [2.6, 2.6, 2.7, 2.8], "600 K": [2.5, 2.5, 2.4, 2.0], "900 K": [2.1, 2.1, 2.1, 1.7]}, "highest_power_factor_over_relaxation_time_1e10_W_per_m_K2_s": {"300 K": 8.5, "600 K": 12, "900 K": 12}, "doping_at_that_power_factor_per_cm3": {"300 K": 4e+20, "600 K": 4e+20, "900 K": 5e+20}, "seebeck_coefficient_at_that_power_factor_microvolt_per_K": {"300 K": 138, "600 K": 185, "900 K": 197}, "gap_of_these_bands_eV": 6.4}, "structure": {"cell": {"a": 7.136, "c": 6.996}, "sites": [["Ba", "3a", 0.3939, 0, "2/3"], ["B", "3a", 0.9069, 0, "2/3"], ["P", "3b", 0.3891, 0, "1/6"], ["O", "3b", 0.9596, 0, "1/6"], ["O", "6c", 0.1391, 0.3216, 0.9633], ["O", "6c", 0.1433, 0.5702, 0.7006]], "relaxed_in": "r²SCAN", "starting_structure": "a measured one from the Crystallography Open Database"}, "ground_state": {"method": "r²SCAN", "program": "dft", "energy_above_hull_meV_per_atom": 0, "magnetic_order": "none"}, "notes_on_the_results": {"notes": ["The bands have a gap of 6.40 eV, against a gap of 6.40 eV without spin–orbit coupling.", "Within 0.3 eV of their top, the valence bands have maxima at Γ (one valley)."], "on_the_method": {"known_error": "In our only tests with gaps over 1 eV in r²SCAN, on three oxides and TiCoSb, whose gaps reach 2.2 eV, it fell short of all 14 measured coefficients, typically by a third."}}, "run_times": {"this_property": ["r²SCAN+SOC single point with band energies, 3 runs (24 atoms, 48 k-points): from 30 s (bands at 12 k-points) to 85 s (bands at 61 k-points) on 16 vCPUs (AMD EPYC), summing to 2.6 min.", "BoltzTraP2, band interpolation and Boltzmann transport (24 atoms, 24 bands, 69 irreducible k-points): 5 s on 4 vCPUs (AMD EPYC).", "BoltzTraP2, band interpolation and search for valleys (24 atoms, 24 bands, 69 irreducible k-points): 2 s on 4 vCPUs (AMD EPYC).", "Together these used 42 vCPU-minutes."]}}